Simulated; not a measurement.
{"formula": "CrPuO3", "space_group": "Pnma", "property": "magnetic ground state among collinear orders", "method": {"name": "r²SCAN+U (U = 1 eV on Cr)", "program": "dft", "known_error": "On oxides and halides with a U in our tests, it told rightly whether a magnet has a net moment or is an antiferromagnet in 158 of 184, missed measured ordered moments by 0.3 μB on average, and gave an order to 10 of 11 that really have none."}, "notes": ["The moments are spins alone, and a site's is that within a sphere whose radius is about 0.4 of its atom's shortest bond.", "The values with spin–orbit coupling rest on a further run, with no atom moved and the spins started along c. All the others leave it out. A small change in an actinide's spin doesn't show that the coupling matters little.", "A partly filled 5f shell has several states in r²SCAN, and a calculation can end in one that is up to 0.1 eV per atom above the lowest, with another gap and another ranking of the magnetic orders.", "The moments on plutonium are the spins alone, without the orbital moment, which opposes the spin and is usually as large or larger. The real moments on plutonium, and their order, may be quite different, or they may vanish. With five 5f electrons plutonium's real moment is about 1 μB at most, and with six it is zero, so a larger spin here doesn't mean a larger real moment.", "The fillings of the 5f orbitals in these states weren't compared, so some of the difference between them may not be a coupling of the spins.", "r²SCAN puts the filled 5f levels of plutonium too high and the empty ones too low, so the real gap may be much wider than r²SCAN's, as it was by 1.5 to 2 eV in our tests of three dioxides."], "caution": "Some of these results are doubtful; see the notes after them.", "values": {"magnetic_order": "ferrimagnetic", "kind_of_order_is_decided_in_this_method": false, "net_moment_μB_per_formula_unit": 5.0, "magnetisation_T": 1.02, "site_moments_μB": {"Cr": [2.38, -2.33], "Pu": 4.42}, "with_spin_orbit": {"sizes_of_spin_moments_μB": {"Cr": 2.35, "Pu": 4.26}, "net_spin_moment_μB_per_formula_unit": 4.85}, "without_it_on_the_same_k_points": {"sizes_of_spin_moments_μB": {"Cr": 2.35, "Pu": 4.42}, "net_spin_moment_μB_per_formula_unit": 5.0}, "list_of_orders": [{"order": "the ground state's order (spins opposed in half of the Cr–Pu pairs at 3.21 Å, none of the Pu–Pu pairs at 3.85 Å, all of the Cr–Cr pairs at 3.86 Å, none of the Pu–Pu pairs at 3.88 Å and none at 5.31 Å)", "energy_meV_per_magnetic_atom": -44}, {"order": "spins opposed in half of the Cr–Pu pairs at 3.21 Å, all of the Pu–Pu pairs at 3.85 Å, all of the Cr–Cr pairs at 3.86 Å, all of the Pu–Pu pairs at 3.88 Å and none at 5.31 Å", "energy_meV_per_magnetic_atom": -43}, {"order": "spins opposed in half of the Cr–Pu pairs at 3.21 Å, all of the Pu–Pu pairs at 3.85 Å, all of the Cr–Cr pairs at 3.86 Å, half of the Pu–Pu pairs at 3.88 Å and all at 5.31 Å", "energy_meV_per_magnetic_atom": -43}, {"order": "Cr opposed to Pu (spins opposed in all of the Cr–Pu pairs at 3.21 Å, none of the Pu–Pu pairs at 3.85 Å, none of the Cr–Cr pairs at 3.86 Å, none of the Pu–Pu pairs at 3.88 Å and none at 5.31 Å)", "energy_meV_per_magnetic_atom": -36}, {"order": "parallel spins", "energy_meV_per_magnetic_atom": 0}]}, "structure": {"cell": {"a": 5.468, "b": 7.697, "c": 5.447}, "sites": [["Cr", "4a", 0, 0, 0], ["Pu", "4c", 0.0332, 0.25, 0.497], ["O", "4c", 0.4845, 0.25, 0.5715], ["O", "8d", 0.2013, 0.535, 0.7013]], "relaxed_in": "r²SCAN+U (U = 1 eV on Cr)", "starting_structure": "a calculated one from the Open Quantum Materials Database"}, "ground_state": {"method": "r²SCAN+U", "program": "dft", "energy_above_hull_meV_per_atom": 0}, "notes_on_the_results": {"notes": ["By their coarse meshes of k-points, the list's energies can be several meV off.", "In r²SCAN the crystal comes out antiferromagnetic instead.", "The lowest calculated mixture of competing phases rests on the fitted energy of Cr, with which that metal's compounds are usually off by 0.1 eV for each of its atoms, and seldom by over 0.3. Alloys and other metal-rich compounds of Cr are left out in r²SCAN+U, and one of them might lower the mixture.", "The magnetic order is undecided, since the lowest states are too close to rank with confidence. One of them has opposed spins and no net moment, and the values are for another. Spins are opposed in half of the Cr–Pu pairs at 3.20 Å and in half at 3.33 Å. The pairs that O bridges at over 140° are Cr–O–Cr at 3.86 Å (153 to 157°), all opposed; and Pu–O–Pu at 5.28 to 5.47 Å (161 to 169°), all parallel.", "This is the lowest state found from 38 collinear starts. The list's distances and energies, per Cr or Pu atom, are from rougher runs with fewer k-points, on the structure relaxed from parallel spins. With the two compared states relaxed and with the full k-points, this state lies 46 meV per Cr or Pu atom below parallel spins. The gap depends on the order: in r²SCAN+U and on the same k-points, another state, with opposed spins and no net moment, has a gap that is 0.30 eV wider. The list leaves out further states, from −43 up.", "The electrons with a U may settle in several states, and this is the lowest that a search found in this cell."]}}